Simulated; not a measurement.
{"formula": "Sr2Rh4Sn3Bi", "space_group": "P-4m2", "property": "relaxed structure and formation energy", "method": {"name": "r²SCAN", "program": "our DFT code", "known_error": "On alloys and other crystals with few anions or none in our tests, it missed measured formation enthalpies by 0.05 eV per atom and volumes by 1.5% on average. Its competing phases and elements may have used any of our builds. Put on one zero, their energies agreed within 0.13 meV per atom in nine of ten, but about one magnetic run in fifty ended in another state."}, "notes": ["A learned potential took the relaxation's first steps, and DFT finished it. No distortion of lower symmetry was looked for, except any that an order of spins or orbitals brings, so the crystal may be unstable against one.", "The values with spin–orbit coupling rest on a further run, with no atom moved. All the others leave it out. In our tests on six compounds, our DFT code and VASP differed by 0.01 eV per atom on average in the coupling's effect on the formation energy.", "The hull is built from a list of measured and predicted phases of these elements, in the same method. Most of those were relaxed by a learned potential and then loosely by DFT, which in a few left the potential's cell as it was.", "In our tests the cohesive energies of 22 transition metals missed by 0.4 eV per atom on average, and a compound carries its elements' errors in proportion.", "Without spin–orbit coupling, which lowers free atoms of Tl, Pb, Bi and Po, the cohesive energy is too high.", "The states at the Fermi level are averaged over about 0.1 eV.", "A label such as Rh1 counts that element's sites, in the structure's order.", "The formation energy is relative to fcc Sr (ferromagnetic in r²SCAN, unlike the real metal; the moments lower that metal by about 8 meV per Sr atom), fcc Rh, grey Sn and rhombohedral Bi.", "Our list of phases has no other structure of this formula, so none was compared.", "r²SCAN puts grey tin, the reference for Sn, about 0.1 eV per atom too far below white tin, the metal (against the real difference in Mehl et al., arXiv:2010.07168). So a metal's formation energy can be about 0.1 eV too high for each Sn atom, as our fit to measured intermetallics also finds, with a wide scatter. That changes its energy above the hull only where elemental Sn is a competing phase."], "values": {"formation_energy_eV_per_atom": -0.615, "energy_above_hull_meV_per_atom": 52, "cohesive_energy_eV_per_atom": 4.36, "band_gap_eV": 0.0, "states_at_fermi_level_per_eV_per_atom": 0.56, "unenhanced_sommerfeld_coefficient_mJ_per_K2_per_mol_of_atoms": 1.32, "density_g_per_cm3": 8.44, "volume_Å3_per_atom": 22.68, "magnetic_order": "none", "formation_energy_with_spin_orbit_eV_per_atom": -0.601, "band_gap_with_spin_orbit_eV": 0.0, "states_at_fermi_level_with_spin_orbit_per_eV_per_atom": 0.54, "dimensions_of_bonding": 3, "is_polar": false, "nearest_neighbours_Å": {"Rh–Sn": 2.62, "Rh–Bi": 2.7, "Sr–Rh": 3.47}, "neighbours": {"Sr": "8 Rh (4 at 3.47 and 4 at 3.52 Å), 6 Sn (4 at 3.50 and 2 at 3.59 Å) and 2 Bi at 3.59 Å [1 more Sn at 3.90 Å]", "Rh1 and Rh2": "4 Sn at 2.65 Å, 4 Rh at 3.26 Å and 4 Sr at 3.47 Å", "Rh3": "3 Sn (1 at 2.62 and 2 at 2.70 Å), 2 Bi at 2.70 Å and 4 Sr at 3.52 Å", "Sn1": "4 Rh at 2.70 Å, 4 Bi at 3.26 Å and 4 Sr at 3.59 Å [distorted cuboctahedron]", "Sn2": "5 Rh (1 at 2.62 and 4 at 2.65 Å) and 4 Sr at 3.50 Å [1 more Sr at 3.90 Å]", "Bi": "4 Rh at 2.70 Å, 4 Sn at 3.26 Å and 4 Sr at 3.59 Å [distorted cuboctahedron]"}, "lowest_mixture_of_other_formulas": [{"formula": "SrRh3Sn2", "space_group": "P6/mmm", "share_of_atoms": 0.4, "formation_energy_eV_per_atom": -0.601, "structure_is_from": "Alexandria"}, {"formula": "RhSn", "space_group": "Pnma", "share_of_atoms": 0.267, "formation_energy_eV_per_atom": -0.488, "structure_is_by_analogy": true}, {"formula": "Sr4Bi3", "space_group": "Pbam", "share_of_atoms": 0.233, "formation_energy_eV_per_atom": -1.114, "structure_is_by_analogy": true}, {"formula": "Rh2Sn", "space_group": "Pnma", "share_of_atoms": 0.1, "formation_energy_eV_per_atom": -0.373, "structure_is_from": "the Materials Project"}], "energy_above_that_mixture_meV_per_atom": 52}, "structure": {"cell": {"a": 4.605, "c": 10.695}, "sites": [["Sr", "2g", 0, 0.5, 0.2425], ["Rh", "1a", 0, 0, 0], ["Rh", "1b", 0.5, 0.5, 0], ["Rh", "2g", 0, 0.5, 0.6323], ["Sn", "1c", 0.5, 0.5, 0.5], ["Sn", "2g", 0, 0.5, 0.8777], ["Bi", "1d", 0, 0, 0.5]], "relaxed_in": "r²SCAN", "before_relaxation": {"source": "a calculated one from the Alexandria database", "space_group": "P-4m2", "cell": {"a": 4.66, "c": 10.694}, "sites": [["Sr", "2g", 0, 0.5, 0.241], ["Rh", "1a", 0, 0, 0], ["Rh", "1b", 0.5, 0.5, 0], ["Rh", "2g", 0, 0.5, 0.6319], ["Sn", "1c", 0.5, 0.5, 0.5], ["Sn", "2g", 0, 0.5, 0.8782], ["Bi", "1d", 0, 0, 0.5]]}}, "notes_on_the_results": {"notes": ["The RhSn in the mixture lies 27 meV per atom below a measured form, which is in space group P2_13 (COD 1538742).", "The Sr₄Bi₃ in the mixture lies 25 meV per atom below a measured form, which is in space group I-43d (COD 4344124).", "No lower state came from starting with parallel or opposed spins. The first, coarse run had moments, which died in the relaxation."]}, "run_times": {"relaxation_and_ground_state": ["The learned potential PET-MAD, first guess at the structure, which DFT may not use (10 atoms): 11 s on 4 vCPUs (AMD EPYC).", "Our DFT code, r²SCAN single point, 11 runs: from 12 s (10 atoms, 144 k-points, light settings) to 52 s (20 atoms, 72 k-points, spin-polarised, light settings) on 4 vCPUs (AMD EPYC), summing to 5.0 min.", "Our DFT code, r²SCAN single point (20 atoms, 72 k-points, spin-polarised, light settings): 24 s on 16 vCPUs (AMD EPYC).", "Our DFT code, r²SCAN relaxation, 2 runs (10 atoms, 192 k-points, spin-polarised, 6 steps): 28 to 29 s each on 16 vCPUs (AMD EPYC).", "Our DFT code, r²SCAN single point with band energies (10 atoms, 196 k-points, bands at 121 k-points): 16 s on 16 vCPUs (AMD EPYC).", "Our DFT code, r²SCAN single point with density of states (10 atoms, 147 k-points, 1,176-point k-mesh for the density of states): 20 s on 16 vCPUs (AMD EPYC).", "Our DFT code, r²SCAN+SOC single point with density of states (10 atoms, 147 k-points, 1,176-point k-mesh for the density of states): 48 s on 16 vCPUs (AMD EPYC).", "Together these used 65 vCPU-minutes."]}}